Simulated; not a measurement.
{"film": "Ru", "face": "Ru(0001)", "precursor": "Ru(CH2CHCHCH2)(CO)3", "co_reactants": ["NH3", "H2"], "about": "A calculated cycle of thermal atomic layer deposition (ALD), in growth on one face of the film itself, so it says nothing of nucleation on another material. Its values are calculated, and use a measurement only where they say so. The precursor and the process may never have been tried, and volatility wasn't calculated. * marks an adsorbed species, (g) a gas and (s) a solid. Formulas show which atoms are joined, and no multiple bonds.", "caveat": "In rev-vdW-DF2's tests of this slab with Cl, CO and an adatom, a finer k-mesh than the energies' moved an energy of adsorption by up to 0.01 eV (0.5%), a wider cell (where the site was the same) by 0.01 eV (0.6%), and more held layers by 0.07 eV (3.3%), where the percentages are of those energies' mean size.", "series": ["Thermal ALD on Ru(0001) with NH3 and then H2, in which the metal's precursor changes", "Thermal ALD on Ru(0001) from Ru(CH2CHCHCH2)(CO)3, in which the co-reactant changes", "Thermal ALD from Ru(CH2CHCHCH2)(CO)3 and NH3 and then H2, in which the film or its face changes"], "conditions": "Ru(CH2CHCHCH2)(CO)3 at 10 Pa for 2 s, then NH3 at 100 Pa for 10 s, then H2 at 100 Pa for 10 s, each followed by 5 s in vacuum.", "method": {"slab": "The slab was cut from the crystal at rev-vdW-DF2's lattice (a = 2.711, c = 4.276 Å), and is 6.4 Å thick, with its lowest 50% of atoms held.", "dft": "Plane-wave PAW DFT in our DFT code. Each adsorbed fragment and each step was calculated alone on a slab about 11 to 14 Å wide. Learned potentials proposed poses and paths, and rev-vdW-DF2 gave the structures and the adsorbates' harmonic vibrations. r²SCAN+rVV10, optB88-vdW and RPBE are single points on those. optB88-vdW is close kin to rev-vdW-DF2, so their agreement shows little. RPBE has no dispersion, and can leave a molecule unbound on those structures, which acts as a false barrier to its landing, so its kinetics means little for bulky precursors.", "network": "The steps were listed by rule: the loss of each ligand, the scissions of small fragments, chosen transfers of H and of ligands, and the ways to volatile products. A step outside that list may be faster. A metal complex or silane that any of our cycles doses is taken only in the pose in which it lands, even where a step makes it on the face. Some have a form that is lower by 0.2 to about 2 eV, so such a step can be far too slow. A larger ligand breaks down only by the one or two routes that a rough search with the learned potential PET-MAD found easiest, and takes H in one order. That choice matters: for one Ru precursor, adding other cycles' carbon fragments cut the growth 7 to 600 times, and the precursor's own deposition thousands of times.", "rates": "Harmonic transition-state theory, on the adsorbates' own modes less a saddle's lowest, with those under 50 cm⁻¹ raised to that, and ideal gases with their full entropy. There's no tunnelling, and equivalent paths count once. Diffusion and a molecule's landing in its adsorbed state are assumed to have no barrier. An atom joins or leaves a solid, with no barrier, as a bare adatom. On a flat face a lone one usually lies well above the solid, so the last ligand may leave more easily at a real step or island. A metal atom can also do so with one of the face's O, as at a kink, and in a further run with one halogen. Either can give etching, which may or may not be real. Where DFT's layers of a compound film's own elements, or of Al or Zn, gather into islands, atoms also pass straight between those and the solids, which can speed etching as well as growth, though a step's values are a lone adatom's. Other atoms first have to leave theirs.", "simulation": "Our own mean-field rate equations, with 15 sites a nm² and nothing fitted to measurements, ran from the clean face for up to 100 cycles. Residues can go on building up for thousands, so even a growth that isn't marked as still changing may later fall, or stop. By-products never return, one with a metal, Si or B but no C or H leaves no faster than its vapour pressure in that functional allows (where it isn't also a reactant, and the calculated solids and 100 Pa of O2 can make it up; RPBE's is often many powers of ten above the others', and can give false etching), and the face keeps its structure. In a cycle, residues stay on top and block the face, and a solid that their chemical potentials favour is only noted. The precursor was also run by itself, on the steps that all its cycles on this face share, and once more with its metal's carbides, nitrides, oxides and phosphides free to grow and one atomic layer of the film within reach. Any carbon of its own can also become graphite, with no barrier, in a third such run, and in no other. In those three its own O, and its N except on a nitride, are crowded as its other fragments are. No other solid has a surface of its own, so the model can miss the growth of an oxide that ends a real window. The cycles ended sooner only where they repeated exactly, or were very slow to integrate. Any others are marked as still changing if their deposit varied by over 5% plus 0.005 atoms a nm² in the last 30, unless they swing. A swing's mean can depend on the time steps. Bare foreign adatoms that are under 1e-20 a site name no solid, unless the face also holds islands of them, or bare carbon chains.", "crowding": "A fragment's binding weakens as in DFT's layers of it, or of one with the same two or more atoms other than H, and steeply beyond the densest, which a small cell can make too sharp for a large ligand. Any other, and NH3, is raised by the layer's spreading pressure times its van der Waals footprint, and if it's volatile by at most its binding. Any attraction in DFT's layers is left out, unless single atoms gather into islands. A gas with a calculated vapour pressure counts as volatile above 1e-4 Pa, a sharp switch that can itself start or stop the growth. Only this cycle's own layers lend their curves, so another cycle on this face may crowd the same fragment differently. A molecule that may lie on top of the layer takes almost no room, so one that evaporates slowly can pile up past a layer. A metal complex's saddle is raised as its reactants are, and any other by the mean of its two sides. There are no hydrogen bonds between unlike species, so NH3 and H2O are hindered too much. In 5678 of our rev-vdW-DF2 calculations of a fragment or a saddle in a layer of another, made after this rule was chosen, the mean rise was 0.52 eV, and 0.80 eV by this rule, whose mean error was 0.50 eV (77% of the rises' mean size). 40% of those layers were of O, CO, Cl or F, and 75% on pure metals. A full layer can jam, since a step's products need their whole size in it, which can give a false lack of growth. Growth can be very sensitive to those sizes: making one residue 7% smaller cut one cycle's a hundredfold, and giving fragments that differ only in H their own sizes, in place of one, moved some onsets by over 200 K, in several functionals alike. The model also assumes that H crowds only H, that bare metal atoms crowd only each other, that a co-reactant's own O, N, halogen, Si, B, Al or Zn species crowd only each other (but for O beside a halide or oxide precursor), and that all the rest crowd each other. In DFT's layers those groups do crowd each other. The assumption stands in for a real layer's defects and for reactions on top of it, so the groups' amounts can add up to more than a real face holds. One further run has a single group. Where a layer was calculated in two cells, and its lone fragment binds more strongly in the wider one than in the narrower, that gain is left out, as is any smaller repulsion."}, "checks_against_measurements": ["This model missed our pass mark against published processes (70% of each outcome right, and temperatures within 50 K, better than guessing their median and 75% in order). So did an earlier version, whose cases guided its changes. It ran at its own doses, on flat faces, and is fitted to no case, but wasn't built blind to any. Growth counted, self-limited or not, at any temperature that the paper tried, unless one foreign solid stayed favoured. The figures are rev-vdW-DF2's. Its new cases are too few for a pass. Of 6 processes that grew the metal, it grew it in 3, but all of those are just old cases with one more dose. In 6 that grew an oxide or a nitride, it grew no metal, but nothing else either. For 7 precursors, its temperatures of decomposition were a mean 219 K from the published ones (42% of the absolute temperature; +162 K with its sign), or 120 K (23%; +40 K) if their carbon can become graphite, against 85 K for guessing their median. Many of the published ones are only upper bounds, and one is disputed. On the old cases, which are no test of the changes, it grew the metal in 19 of the 24 that did (RPBE in 4, and rev-vdW-DF2 in 2 if every adsorbate crowds every other), and wrongly in 3 of the 11 that didn't. It was off by 78 K (16%; +58 K) in 18 lowest reported temperatures of growth, against 47 K for guessing, and by 267 K (50%; +255 K) in 8 of decomposition, or 126 K (24%; +37 K) with graphite, against 86 K. Temperatures outside 50 to 650 °C count as those ends, and without graphite 9 of the 15 precursors didn't decompose below 650 °C. Most of the processes that grew the metal burn the ligands of Ru, Rh or Ir, and none confirms the model's growth from a chloride, or of a silicide or an aluminide.", "Against the tabulated enthalpies of 26 whole reactions of 12 precursors (halides, carbonyls and RuO₄), for each molecule of precursor, the mean absolute error was 1.57 eV (47% of the mean size) in rev-vdW-DF2, 1.59 (47%) in r²SCAN+rVV10, 1.94 (57%) in optB88-vdW and 1.76 (52%) in RPBE. Every one was too far uphill in every method, so the methods' spread doesn't show this error. VASP repeated three of them in all but RPBE, and was a further 0.05 to 0.36 eV uphill (2% to 13% of the error). In rev-vdW-DF2, 93 differences between them of over 0.3 eV (5.1 on average) were 15% off, and 95% had the right sign. So rev-vdW-DF2 missed our pass mark (0.5 eV and 15%). For 3 that burn two precursors' ligands, the mean absolute error was 5.53 eV (8.9% of the mean size) in rev-vdW-DF2, 4.46 (7.1%) in r²SCAN+rVV10, 5.67 (9.1%) in optB88-vdW and 4.88 (7.8%) in RPBE. So rev-vdW-DF2 missed our pass mark (the same).", "Against 15 barriers of small molecules on Ru, Rh, Ir and NiAl, derived from measurements (three are those of functionals that match molecular beams, one of them RPBE), the mean absolute error was 0.41 eV (46% of the mean size) in rev-vdW-DF2, 0.50 (55%) in r²SCAN+rVV10, 0.35 (39%) in optB88-vdW and 0.16 (18%) in RPBE. On average rev-vdW-DF2 put the 7 from the gas 0.56 eV (77%) too low, the 5 splittings on the surface 0.29 eV (31%) too low and the 3 recombinations 0.28 eV (22%) too high. In rev-vdW-DF2, 29 differences between them of over 0.2 eV (0.87 on average) were 58% off, and 86% had the right sign. So rev-vdW-DF2 missed our pass mark (0.2 eV and 25%, with differences under 50% off and 85% right in sign). RPBE met it. Trends between faces are barely tested. No measured case had a halogen, a precursor or a large ligand, or was on Mo or a silicide.", "Against 9 binding energies of H, O and small molecules on Ru, Rh and Ir, derived from measurements, the mean absolute error was 0.33 eV (29% of the mean size) in rev-vdW-DF2, 0.49 (43%) in r²SCAN+rVV10, 0.33 (29%) in optB88-vdW and 0.29 (25%) in RPBE. In rev-vdW-DF2, all of them were too strong. RPBE's error is mostly that of NH₃ and two alkanes, which it binds too weakly or not at all. In rev-vdW-DF2, 7 differences between them of over 0.2 eV (0.61 on average) were 25% off, and 100% had the right sign. So rev-vdW-DF2 missed our pass mark (0.2 eV and 25%, with differences under 50% off and 85% right in sign). Trends between faces are barely tested. No measured case had a halogen, a precursor or a large ligand, or was on Mo or a compound."], "this_network": {"fragments": 71, "steps": {"with a saddle": 105, "with no saddle on their lowest proposed path": 2, "with an estimated top": 1}, "layers": 17}, "how_steps_are_given": "Each functional's list is the reaction energy and the barrier (electronic, in eV), and log10 of the rate constant per second at 200, 300 and 400 °C. All are for the bare face, and count from reactants that lie apart, so crowding changes them. A rate is the constant times each reactant's coverage, and a landing's is for one site at its dose's pressure. The bonds and the prefactor are rev-vdW-DF2's, and the prefactor goes with the electronic barrier at 300 °C. The lists of fastest steps rank only scissions, chosen transfers and desorption, and not additions or most other reverse steps, which may be faster.", "cycle": {"simulation": "rev-vdW-DF2's at 375 °C", "outcome": "self-limited growth, with solid C favoured", "its last cycle's balance for each Ru atom, to two figures, without traces but with side reactions, which an endless supply of gas can make huge": "Ru(CH2CHCHCH2)(CO)3(g) + 0.45 H2(g) + 0.9 NH3(g) → Ru(s) + 1.1 C2H4(g) + 0.58 HCN(g) + 3 CO(g) + 0.16 N2(g) + 1.1 CH4(g)", "route": "One closed route along that cycle's net flows, for one unit of Ru. Others run beside it, so its net reaction needn't be the balance. On balance this route takes up no NH3.", "net": {"reaction": "Ru(CH2CHCHCH2)(CO)3(g) + 2 H2(g) → Ru(s) + 3/2 C2H4(g) + 3 CO(g) + CH4(g)", "electronic energy, and free energy at 200, 300 and 400 °C with each gas at 1 bar, in eV": {"rev-vdW-DF2": [1.53, -0.33, -0.73, -1.12], "r²SCAN+rVV10": [1.6, -0.26, -0.66, -1.05], "optB88-vdW": [1.45, -0.41, -0.82, -1.21], "RPBE": [1.01, -0.85, -1.26, -1.65]}, "agreement": "The functionals agree on the sign at 300 °C, where they differ by up to 0.60 eV, or 69% of its mean size.", "by_other_methods": {"about": "Enthalpy at 298 K, partly from measurement. The gases and the solid's free atoms are in each method, in Gaussians, with rev-vdW-DF2's vibrations. The atoms condense by their elements' measured enthalpies of sublimation (CRC Handbook, 2000), and a compound forms from its elements in rev-vdW-DF2. It has no spin–orbit coupling, whose lowering of a heavy atom would put deposition further downhill. No rate or simulation uses it. Against the tabulated enthalpies of 12 reductions of gaseous halides and oxides by H₂, the mean absolute error was 0.46 eV (20% of the mean size) in ωB97M-V, 0.55 (23%) in ωB97M(2) and 0.35 (15%) in CCSD(T). So ωB97M-V missed our pass mark (0.5 eV and 15%). On the 26 reactions by which the slabs' methods were checked, the mean absolute error was 0.72 eV (21% of the mean size) in ωB97M-V, 0.85 (25%) in ωB97M(2) and 0.32 (9.4%) in CCSD(T). On the 3 that burn ligands, the mean absolute error was 1.68 eV (2.7% of the mean size) in ωB97M-V, 1.68 (2.7%) in ωB97M(2) and 0.32 (2.1%) in CCSD(T) (on the 1 that gave a value). No scored case had Rh or Ir.", "enthalpy_at_25_°C_eV": {"CCSD(T)": 0.64, "ωB97M-V": 0.11, "ωB97M(2)": 1.06}}}, "doses": [{"dose": "Ru(CH2CHCHCH2)(CO)3", "sum": "Ru(CH2CHCHCH2)(CO)3(g) + 1/2 C* → Ru(s) + 3/2 CCHC* + 3 CO(g) + 9/4 H2(g)", "steps": [{"step": "Ru(CH2CHCHCH2)(CO)3(g) → Ru(CH2CHCHCH2)(CO)3*", "rev-vdW-DF2": [-4.23, 0.0, 3.7, 3.7, 3.6], "r²SCAN+rVV10": [-4.88, 0.0, 3.7, 3.7, 3.6], "optB88-vdW": [-4.0, 0.0, 3.7, 3.7, 3.6], "RPBE": [-1.61, 0.0, 3.7, 3.7, 3.6]}, {"step": "Ru(CH2CHCHCH2)(CO)3* → Ru(CH2CHCHCH)(CO)3* + H*", "rev-vdW-DF2": [-0.32, 0.29, 11.2, 11.6, 11.8], "r²SCAN+rVV10": [-0.36, 0.3, 11.1, 11.5, 11.8], "optB88-vdW": [-0.26, 0.34, 10.7, 11.1, 11.4], "RPBE": [-0.28, 0.33, 10.8, 11.3, 11.6], "bonds_at_the_saddle": "C–H 1.58 Å", "log10_prefactor": 14.1}, {"step": "Ru(CH2CHCHCH)(CO)3* → Ru(CO)3* + CH2CHCHCH*", "rev-vdW-DF2": [-0.12, 0.56, 7.6, 8.8, 9.6], "r²SCAN+rVV10": [-0.13, 0.67, 6.5, 7.8, 8.7], "optB88-vdW": [-0.06, 0.49, 8.3, 9.4, 10.1], "RPBE": [-0.17, 0.18, 11.7, 12.1, 12.4], "bonds_at_the_saddle": "Ru–C 2.83 Å", "log10_prefactor": 13.7}, {"step": "Ru(CO)3* → Ru(CO)2* + CO*", "note": "Its top isn't a converged saddle, but is held where a learned potential's was.", "rev-vdW-DF2": [-0.11, 0.21, 11.0, 11.3, 11.6], "r²SCAN+rVV10": [-0.18, 0.24, 10.7, 11.1, 11.4], "optB88-vdW": [-0.08, 0.23, 10.8, 11.2, 11.5], "RPBE": [-0.05, 0.26, 10.4, 10.9, 11.2], "log10_prefactor": 13.2}, {"step": "CH2CHCHCH* → CHCHCHCH* + H*", "rev-vdW-DF2": [-0.45, 0.32, 10.6, 10.9, 11.2], "r²SCAN+rVV10": [-0.52, 0.28, 11.0, 11.2, 11.4], "optB88-vdW": [-0.28, 0.48, 8.9, 9.5, 10.0], "RPBE": [-0.29, 0.47, 9.0, 9.6, 10.0], "bonds_at_the_saddle": "C–H 1.46 Å", "log10_prefactor": 13.7}, {"step": "Ru(CO)2* → Ru(CO)* + CO*", "rev-vdW-DF2": [0.18, 0.41, 9.1, 9.9, 10.5], "r²SCAN+rVV10": [0.25, 0.51, 8.0, 9.0, 9.7], "optB88-vdW": [0.07, 0.33, 10.0, 10.6, 11.1], "RPBE": [-0.23, 0.13, 12.1, 12.4, 12.6], "bonds_at_the_saddle": "Ru–O 3.27 Å", "log10_prefactor": 13.5}, {"step": "CHCHCHCH* → CHCHCHC* + H*", "rev-vdW-DF2": [-0.36, 0.24, 11.6, 11.9, 12.1], "r²SCAN+rVV10": [-0.41, 0.23, 11.7, 12.0, 12.2], "optB88-vdW": [-0.34, 0.26, 11.3, 11.7, 11.9], "RPBE": [-0.34, 0.25, 11.4, 11.8, 12.0], "bonds_at_the_saddle": "C–H 1.58 Å", "log10_prefactor": 14.0}, {"step": "CHCHCHC* → CHCHC* + CH*", "rev-vdW-DF2": [-0.01, 0.83, 4.5, 6.0, 7.0], "r²SCAN+rVV10": [-0.1, 0.87, 4.0, 5.6, 6.7], "optB88-vdW": [-0.03, 0.85, 4.3, 5.8, 6.9], "RPBE": [0.0, 0.84, 4.3, 5.9, 7.0], "bonds_at_the_saddle": "C–C 1.91 Å", "log10_prefactor": 13.3}, {"step": "CHCHC* → CCHC* + H*", "rev-vdW-DF2": [0.09, 0.65, 7.6, 8.6, 9.3], "r²SCAN+rVV10": [0.06, 0.66, 7.5, 8.5, 9.2], "optB88-vdW": [0.17, 0.73, 6.7, 7.9, 8.7], "RPBE": [0.14, 0.7, 7.0, 8.1, 8.9], "bonds_at_the_saddle": "C–H 1.67 Å", "log10_prefactor": 14.3}, {"step": "Ru(CO)* → Ru* + CO*", "rev-vdW-DF2": [-0.19, 0.27, 10.0, 10.5, 10.9], "r²SCAN+rVV10": [-0.21, 0.27, 9.9, 10.5, 10.8], "optB88-vdW": [-0.22, 0.26, 10.1, 10.5, 10.9], "RPBE": [-0.22, 0.31, 9.6, 10.2, 10.6], "bonds_at_the_saddle": "Ru–C 2.84 Å", "log10_prefactor": 12.9}, {"step": "CO* → CO(g)", "times": "3", "rev-vdW-DF2": [2.03, 2.03, -5.3, -1.7, 0.8], "r²SCAN+rVV10": [2.22, 2.22, -7.3, -3.4, -0.6], "optB88-vdW": [1.99, 1.99, -4.8, -1.3, 1.1], "RPBE": [1.65, 1.65, -1.2, 1.7, 3.7], "log10_prefactor": 16.2}, {"step": "2 CH* → C2H2*", "times": "1/2", "rev-vdW-DF2": [0.42, 1.22, -0.2, 2.1, 3.7], "r²SCAN+rVV10": [0.53, 1.34, -1.6, 1.0, 2.7], "optB88-vdW": [0.45, 1.23, -0.4, 2.0, 3.6], "RPBE": [0.38, 1.17, 0.3, 2.5, 4.1], "bonds_at_the_saddle": "C–C 2.09 Å", "log10_prefactor": 12.8}, {"step": "C2H2* → CHC* + H*", "times": "1/2", "rev-vdW-DF2": [-0.07, 0.68, 7.3, 8.3, 9.1], "r²SCAN+rVV10": [-0.15, 0.65, 7.6, 8.6, 9.4], "optB88-vdW": [-0.02, 0.73, 6.7, 7.9, 8.8], "RPBE": [-0.01, 0.74, 6.6, 7.8, 8.7], "bonds_at_the_saddle": "C–H 1.59 Å", "log10_prefactor": 14.3}, {"step": "CHC* + C* → CCHC*", "times": "1/2", "rev-vdW-DF2": [0.33, 1.23, 0.0, 2.3, 3.9], "r²SCAN+rVV10": [0.47, 1.34, -1.1, 1.4, 3.1], "optB88-vdW": [0.3, 1.25, -0.1, 2.2, 3.8], "RPBE": [0.27, 1.23, 0.1, 2.3, 3.9], "bonds_at_the_saddle": "C–C 1.90 Å", "log10_prefactor": 13.1}, {"step": "2 H* → H2*, with no saddle by assumption", "times": "9/4", "note": "Many starts of H2* fell apart as they relaxed on the learned potential PET-MAD, so the simulation lets it split and rejoin with no saddle, beside any path that has one. DFT didn't test that.", "reaction_energy_eV": {"rev-vdW-DF2": 0.71, "r²SCAN+rVV10": 0.77, "optB88-vdW": 0.67, "RPBE": 0.66}}, {"step": "H2* → H2(g)", "times": "9/4", "rev-vdW-DF2": [0.52, 0.52, 9.1, 9.9, 10.5], "r²SCAN+rVV10": [0.69, 0.69, 7.3, 8.5, 9.3], "optB88-vdW": [0.44, 0.44, 9.9, 10.6, 11.1], "RPBE": [0.28, 0.28, 11.6, 12.0, 12.3], "log10_prefactor": 14.5}, {"step": "Ru* → Ru(s)", "reaction_energy_eV": {"rev-vdW-DF2": -1.34, "r²SCAN+rVV10": -1.37, "optB88-vdW": -1.26, "RPBE": -1.24}}]}, {"dose": "H2", "sum": "3/2 CCHC* + 17/4 H2(g) → 3/2 C2H4(g) + CH4(g) + 1/2 C*", "steps": [{"step": "CCHC* → CHC* + C*", "times": "3/2", "rev-vdW-DF2": [-0.33, 0.91, 4.3, 5.9, 7.1], "r²SCAN+rVV10": [-0.47, 0.86, 4.7, 6.3, 7.4], "optB88-vdW": [-0.3, 0.95, 3.9, 5.6, 6.8], "RPBE": [-0.27, 0.96, 3.7, 5.5, 6.7], "bonds_at_the_saddle": "C–C 1.90 Å", "log10_prefactor": 13.9}, {"step": "H2(g) → H2*", "times": "17/4", "rev-vdW-DF2": [-0.52, 0.0, 5.8, 5.7, 5.7], "r²SCAN+rVV10": [-0.69, 0.0, 5.8, 5.7, 5.7], "optB88-vdW": [-0.44, 0.0, 5.8, 5.7, 5.7], "RPBE": [-0.28, 0.0, 5.8, 5.7, 5.7]}, {"step": "H2* → 2 H*, with no saddle by assumption", "times": "17/4", "note": "Many starts of H2* fell apart as they relaxed on the learned potential PET-MAD, so the simulation lets it split and rejoin with no saddle, beside any path that has one. DFT didn't test that.", "reaction_energy_eV": {"rev-vdW-DF2": -0.71, "r²SCAN+rVV10": -0.77, "optB88-vdW": -0.67, "RPBE": -0.66}}, {"step": "CHC* + H* → CH2C*", "times": "3/2", "rev-vdW-DF2": [0.1, 0.9, 3.8, 5.4, 6.6], "r²SCAN+rVV10": [0.18, 0.94, 3.3, 5.1, 6.3], "optB88-vdW": [-0.03, 0.91, 3.7, 5.4, 6.6], "RPBE": [-0.05, 0.89, 3.9, 5.6, 6.8], "bonds_at_the_saddle": "C–H 1.48 Å", "log10_prefactor": 13.4}, {"step": "CH2C* + H* → CH2CH*", "times": "3/2", "rev-vdW-DF2": [0.52, 0.62, 6.5, 7.7, 8.5], "r²SCAN+rVV10": [0.57, 0.66, 6.1, 7.3, 8.2], "optB88-vdW": [0.5, 0.62, 6.5, 7.7, 8.5], "RPBE": [0.49, 0.6, 6.7, 7.8, 8.6], "bonds_at_the_saddle": "C–H 1.52 Å", "log10_prefactor": 13.1}, {"step": "CH2CH* + H* → C2H4*", "times": "3/2", "rev-vdW-DF2": [0.31, 0.59, 6.7, 7.9, 8.7], "r²SCAN+rVV10": [0.35, 0.62, 6.4, 7.6, 8.4], "optB88-vdW": [0.27, 0.59, 6.7, 7.9, 8.7], "RPBE": [0.28, 0.58, 6.8, 8.0, 8.7], "bonds_at_the_saddle": "C–H 1.57 Å", "log10_prefactor": 13.1}, {"step": "C2H4* → C2H4(g)", "times": "3/2", "rev-vdW-DF2": [1.45, 1.45, 1.4, 4.1, 6.0], "r²SCAN+rVV10": [1.72, 1.72, -1.5, 1.7, 3.9], "optB88-vdW": [1.28, 1.28, 3.3, 5.6, 7.3], "RPBE": [0.53, 0.53, 11.2, 12.2, 12.9], "log10_prefactor": 16.9}, {"step": "C* + H* → CH*", "rev-vdW-DF2": [-0.05, 0.79, 4.9, 6.4, 7.5], "r²SCAN+rVV10": [0.04, 0.86, 4.2, 5.8, 7.0], "optB88-vdW": [-0.11, 0.79, 5.0, 6.4, 7.5], "RPBE": [-0.12, 0.78, 5.1, 6.6, 7.6], "bonds_at_the_saddle": "C–H 1.62 Å", "log10_prefactor": 13.4}, {"step": "CH* + H* → CH2*", "rev-vdW-DF2": [0.59, 0.66, 6.1, 7.4, 8.2], "r²SCAN+rVV10": [0.65, 0.71, 5.5, 6.9, 7.8], "optB88-vdW": [0.57, 0.66, 6.1, 7.4, 8.2], "RPBE": [0.55, 0.62, 6.5, 7.7, 8.5], "bonds_at_the_saddle": "C–H 1.50 Å", "log10_prefactor": 13.1}, {"step": "CH2* + H* → CH3*", "rev-vdW-DF2": [0.19, 0.63, 6.2, 7.4, 8.3], "r²SCAN+rVV10": [0.24, 0.67, 5.7, 7.0, 7.9], "optB88-vdW": [0.13, 0.62, 6.3, 7.5, 8.4], "RPBE": [0.12, 0.6, 6.5, 7.7, 8.5], "bonds_at_the_saddle": "C–H 1.59 Å", "log10_prefactor": 12.9}, {"step": "CH3* + H* → CH4*", "rev-vdW-DF2": [0.52, 1.16, 1.8, 4.1, 5.7], "r²SCAN+rVV10": [0.67, 1.28, 0.6, 3.1, 4.8], "optB88-vdW": [0.31, 1.06, 2.9, 5.0, 6.5], "RPBE": [-0.01, 0.96, 4.0, 5.9, 7.2], "bonds_at_the_saddle": "C–H 1.56 Å", "log10_prefactor": 14.3}, {"step": "CH4* → CH4(g)", "rev-vdW-DF2": [0.13, 0.13, 11.4, 11.4, 11.4], "r²SCAN+rVV10": [0.18, 0.18, 10.8, 10.9, 11.0], "optB88-vdW": [0.16, 0.16, 10.9, 11.1, 11.1], "RPBE": [-0.11, 0.0, 13.0, 13.1, 13.1], "log10_prefactor": 12.5}]}]}, "competing_reactions": {"fastest_steps_of_each_reactant_and_ligand": {"Ru(CH2CHCHCH2)(CO)3*": [{"step": "Ru(CH2CHCHCH2)(CO)3* → Ru(CH2CHCHCH)(CO)3* + H*", "values": "as above"}, {"step": "Ru(CH2CHCHCH2)(CO)3* → Ru(CO)3* + CH2CHCHCH2*", "rev-vdW-DF2": [-0.12, 0.32, 9.9, 10.5, 10.9], "r²SCAN+rVV10": [-0.14, 0.38, 9.2, 10.0, 10.5], "optB88-vdW": [-0.05, 0.28, 10.3, 10.8, 11.2], "RPBE": [-0.18, 0.3, 10.1, 10.6, 11.0], "bonds_at_the_saddle": "Ru–C 2.33 Å", "log10_prefactor": 13.3}, {"step": "Ru(CH2CHCHCH2)(CO)3* → Ru(CH2CHCHCH2)(CO)2* + CO*", "rev-vdW-DF2": [0.14, 0.7, 6.7, 8.0, 8.9], "r²SCAN+rVV10": [0.19, 0.76, 6.1, 7.5, 8.5], "optB88-vdW": [0.03, 0.7, 6.7, 8.0, 8.9], "RPBE": [-0.37, 0.67, 7.0, 8.2, 9.1], "bonds_at_the_saddle": "Ru–C 2.83 Å", "log10_prefactor": 14.2}, {"step": "Ru(CH2CHCHCH2)(CO)3* → Ru(CH2CHCHCH2)(CO)3(g)", "rev-vdW-DF2": [4.23, 4.23, -26.1, -18.2, -12.6], "r²SCAN+rVV10": [4.88, 4.88, -33.1, -23.9, -17.5], "optB88-vdW": [4.0, 4.0, -23.8, -16.2, -10.9], "RPBE": [1.61, 1.61, 1.8, 4.8, 7.0], "log10_prefactor": 19.0}], "NH3*": [{"step": "NH3* → NH3(g)", "rev-vdW-DF2": [1.19, 1.19, 3.7, 5.6, 7.0], "r²SCAN+rVV10": [1.3, 1.3, 2.4, 4.6, 6.1], "optB88-vdW": [1.17, 1.17, 3.9, 5.8, 7.2], "RPBE": [0.64, 0.64, 9.5, 10.4, 11.1], "log10_prefactor": 16.1}, {"step": "NH3* + O* → NH2* + OH*", "rev-vdW-DF2": [0.55, 1.15, 1.0, 3.0, 4.4], "r²SCAN+rVV10": [0.57, 1.22, 0.3, 2.4, 3.9], "optB88-vdW": [0.58, 1.14, 1.1, 3.1, 4.5], "RPBE": [0.66, 1.13, 1.2, 3.2, 4.6], "bonds_at_the_saddle": "N–H 2.07 Å, H–O 0.99 Å", "log10_prefactor": 13.1}, {"step": "NH3* → NH2* + H*", "rev-vdW-DF2": [-0.18, 1.21, 1.0, 3.0, 4.4], "r²SCAN+rVV10": [-0.24, 1.24, 0.7, 2.8, 4.2], "optB88-vdW": [-0.12, 1.27, 0.4, 2.5, 3.9], "RPBE": [-0.01, 1.36, -0.6, 1.7, 3.2], "bonds_at_the_saddle": "N–H 1.42 Å", "log10_prefactor": 13.7}], "H2*": [{"step": "H2* → 2 H*", "rev-vdW-DF2": [-0.71, 0.04, 13.0, 13.1, 13.1], "r²SCAN+rVV10": [-0.77, 0.02, 13.0, 13.1, 13.1], "optB88-vdW": [-0.67, 0.05, 13.0, 13.1, 13.1], "RPBE": [-0.66, 0.04, 13.0, 13.1, 13.1], "bonds_at_the_saddle": "H–H 1.18 Å", "log10_prefactor": 13.4}, {"step": "H2* → H2(g)", "values": "as above"}], "CH2CHCHCH2*": [{"step": "CH2CHCHCH2* → CH2CHCHCH* + H*", "rev-vdW-DF2": [-0.31, 0.34, 10.3, 10.8, 11.1], "r²SCAN+rVV10": [-0.34, 0.34, 10.3, 10.7, 11.1], "optB88-vdW": [-0.27, 0.37, 9.9, 10.5, 10.9], "RPBE": [-0.28, 0.36, 10.0, 10.6, 11.0], "bonds_at_the_saddle": "C–H 1.56 Å", "log10_prefactor": 13.7}, {"step": "CH2CHCHCH2* → CH2CHCHCH2(g)", "rev-vdW-DF2": [2.5, 2.5, -8.7, -4.0, -0.8], "r²SCAN+rVV10": [2.91, 2.91, -13.0, -7.6, -3.8], "optB88-vdW": [2.27, 2.27, -6.2, -2.0, 1.0], "RPBE": [1.01, 1.01, 7.2, 9.1, 10.4], "log10_prefactor": 18.0}], "CO*": [{"step": "CO* → CO(g)", "values": "as above"}, {"step": "CO* → C* + O*", "rev-vdW-DF2": [-0.25, 2.03, -8.7, -5.1, -2.5], "r²SCAN+rVV10": [-0.44, 2.07, -9.1, -5.4, -2.8], "optB88-vdW": [-0.18, 2.13, -9.8, -5.9, -3.2], "RPBE": [0.21, 2.42, -12.9, -8.5, -5.4], "bonds_at_the_saddle": "C–O 1.77 Å", "log10_prefactor": 12.8}]}, "the_precursor_alone": {"about": "One dose and purge of the precursor on the clean face at 400 °C, in rev-vdW-DF2's simulation.", "gases_given_off_less_taken_up_per_nm2": {"CO(g)": 12, "H2(g)": 9.3, "Ru(CH2CHCHCH2)(CO)3(g)": -4.0, "CH2CHCHCH2(g)": 0.0082}, "left_on_each_nm2": {"CCHC*": 5.3}, "one_of_its_routes": "Ru(CH2CHCHCH2)(CO)3(g) → Ru(s) + 4/3 CCHC* + 3 CO(g) + 7/3 H2(g)", "steps": [{"step": "Ru(CH2CHCHCH2)(CO)3(g) → Ru(CH2CHCHCH2)(CO)3*", "values": "as above"}, {"step": "Ru(CH2CHCHCH2)(CO)3* → Ru(CH2CHCHCH)(CO)3* + H*", "values": "as above"}, {"step": "Ru(CH2CHCHCH)(CO)3* → Ru(CO)3* + CH2CHCHCH*", "values": "as above"}, {"step": "Ru(CO)3* → Ru(CO)2* + CO*", "values": "as above"}, {"step": "CH2CHCHCH* → CHCHCHCH* + H*", "values": "as above"}, {"step": "Ru(CO)2* → Ru(CO)* + CO*", "values": "as above"}, {"step": "CHCHCHCH* → CHCHCHC* + H*", "values": "as above"}, {"step": "CHCHCHC* → CHCHC* + CH*", "values": "as above"}, {"step": "CHCHC* → CCHC* + H*", "values": "as above"}, {"step": "Ru(CO)* → Ru* + CO*", "values": "as above"}, {"step": "CO* → CO(g)", "times": "3", "values": "as above"}, {"step": "CH* → C* + H*", "times": "1/3", "rev-vdW-DF2": [0.05, 0.84, 5.2, 6.6, 7.6], "r²SCAN+rVV10": [-0.04, 0.82, 5.4, 6.8, 7.8], "optB88-vdW": [0.11, 0.9, 4.6, 6.1, 7.2], "RPBE": [0.12, 0.9, 4.7, 6.2, 7.2], "bonds_at_the_saddle": "C–H 1.62 Å", "log10_prefactor": 14.1}, {"step": "2 CH* → C2H2*", "times": "1/3", "values": "as above"}, {"step": "C2H2* → CHC* + H*", "times": "1/3", "values": "as above"}, {"step": "CHC* + C* → CCHC*", "times": "1/3", "values": "as above"}, {"step": "2 H* → H2*, with no saddle by assumption", "times": "7/3", "values": "as above"}, {"step": "H2* → H2(g)", "times": "7/3", "values": "as above"}, {"step": "Ru* → Ru(s)", "values": "as above"}]}, "by_thermodynamics": {"about": "Each reactant's most favourable overall reaction by itself or with the film, whatever its rate, among the calculated solids and this network's gases, by rev-vdW-DF2's free energy at 300 °C.", "Ru(CH2CHCHCH2)(CO)3": {"reaction": "Ru(CH2CHCHCH2)(CO)3(g) → Ru(s) + 4 C(s) + 3/2 CO2(g) + 3/2 CH4(g)", "electronic energy, and free energy at 200, 300 and 400 °C with each gas at 1 bar, in eV": {"rev-vdW-DF2": [-3.34, -4.27, -4.46, -4.63], "r²SCAN+rVV10": [-3.41, -4.34, -4.52, -4.7], "optB88-vdW": [-3.26, -4.19, -4.38, -4.55], "RPBE": [-2.63, -3.57, -3.75, -3.92]}, "agreement": "The functionals agree on the sign at 300 °C, where they differ by up to 0.77 eV, or 18% of its mean size."}, "NH3": {"reaction": "NH3(g) → 3/2 H2(g) + 1/2 N2(g)", "electronic energy, and free energy at 200, 300 and 400 °C with each gas at 1 bar, in eV": {"rev-vdW-DF2": [0.84, -0.01, -0.12, -0.24], "r²SCAN+rVV10": [0.99, 0.14, 0.03, -0.09], "optB88-vdW": [0.77, -0.08, -0.19, -0.31], "RPBE": [0.8, -0.05, -0.16, -0.28]}, "agreement": "The functionals disagree on the sign at 300 °C, where they differ by up to 0.22 eV, or 176% of its mean size."}, "H2": "none"}, "decomposition_in_the_gas": {"method": "Single points in Gaussian bases in our DFT code, on PBE0-D3(BJ) structures, for the single steps that a search with the learned potential OrbMol-v2 found likeliest. Saddles have transition-state theory's rates, and bonds that break without one a ceiling, from rejoining at every collision. The rates are for 10 Pa of the vapour in 100 Pa of N2, and are forward ones alone, so less is lost where the products rejoin. Surfaces, chains and routes of several steps aren't counted, and can be far faster. Against 5 measured rates of silanes' and aluminium alkyls' eliminations at high pressure, the rates were off by a mean factor of 18.1 in ωB97M-V, 19.8 in PBE0-D3(BJ) and 86.0 in r²SCAN-D4. As free-energy barriers, in ωB97M-V, 8 differences between them of over 0.2 eV (0.68 on average) were 29% off, and 100% had the right sign. So ωB97M-V missed our pass mark (tenfold, with differences under 50% off and 85% right in sign). No transition metal's rate was checked, nor the slowing at low pressure. These rates aren't in the simulation.", "Ru(CH2CHCHCH2)(CO)3": {"fastest_at_400_°C": "Ru(CH2CHCHCH2)(CO)3 → Ru(CH2CHCHCH2)(CO)2 + CO", "log10 of a ceiling on the calculated channels' forward rate per second at 200, 300 and 400 °C": {"ωB97M-V": [0.9, 3.8, 5.4], "PBE0-D3(BJ)": [-1.2, 2.2, 4.4], "r²SCAN-D4": [-1.7, 1.8, 4.2], "ωB97M(2)": [-0.8, 2.5, 4.7], "CCSD(T)": [0.4, 3.5, 5.2]}}, "NH3": {"fastest_at_400_°C": "NH3 → NH2 + H", "log10 of a ceiling on the calculated channels' forward rate per second at 200, 300 and 400 °C": {"ωB97M-V": [-38.2, -29.6, -23.6], "PBE0-D3(BJ)": [-36.8, -28.6, -22.7], "r²SCAN-D4": [-36.3, -28.1, -22.3], "ωB97M(2)": [-38.4, -29.8, -23.8], "CCSD(T)": [-37.9, -29.4, -23.5]}}, "H2": {"fastest_at_400_°C": "H2 → 2 H", "log10 of a ceiling on the calculated channels' forward rate per second at 200, 300 and 400 °C": {"ωB97M-V": [-39.8, -31.6, -25.8], "PBE0-D3(BJ)": [-38.0, -30.1, -24.5], "r²SCAN-D4": [-39.4, -31.3, -25.6], "ωB97M(2)": [-39.8, -31.6, -25.8], "CCSD(T)": [-40.2, -31.9, -26.1]}}}}, "simulated_growth": {"about": "Simulated every 25 °C. Growth is the metal's atoms a nm² in the last cycle, and counts from 0.15. It's unlimited, as in chemical vapour deposition, if it's over 30 or if a dose of the precursor by itself still deposits over a quarter as much after 200 to 1,900 s of it, on the shared steps, which lack any traps or routes that this cycle's add. That deposit may then still be changing, by tenfold or more. What one reactant deposits otherwise is named at about that share, and etching is a net loss of the metal. Such rates assume an endless supply of gas. Self-limited growth needn't be saturated, since the cycle may clear the residues that stop a reactant by itself. A window is where growth is self-limited, the metal's share of the deposit is within 9 at.% of the film's, the precursor doesn't go on depositing with its residues, and no foreign solid is named. One is named only if it's favoured at the end of every dose (in unlimited growth, of the precursor's), among the elements and the incomplete set of compounds, nearly all binary, that were calculated. The face also has to hold over one atom a nm² of each of its foreign elements, even if only in whole ligands, so a solid may be favoured within a window too. Of several, the one that gains most for each of its atoms is named, though another may be more stable. Where the cycles swing, and no solid passes that test in all of them, one that passes it in over half of them is named. All four functionals put every checked deposition from a halide, a carbonyl or RuO4 too far uphill, by about half of its enthalpy's mean size, so a lack of growth, or etching, may be false even where they agree.", "doubt": "As the precursor lands, a ligand already lets go of much of its hold on the metal, so its binding includes that, and its first barriers aren't those of the whole molecule. Whether a search finds such a form is partly chance, and can make similar precursors' binding differ by over 2 eV. The precursor's carbon has no sink in the model's main runs, so any that stays shuts the face, and limits the growth by assumption. A lack of deposition by the precursor alone, or a window's upper end, is therefore no sign that it's stable. In the other limit, if its carbon can also become graphite with no barrier, which may be too easy, the precursor alone first goes on depositing at 250 °C in rev-vdW-DF2. Only bare C atoms and chains become graphite, so any other fragments can jam the face, and delay that by over 100 K.", "rev-vdW-DF2": {"outcomes": {"50 to 300 °C": "no growth of Ru, with solid C favoured", "325 to 400 °C": "self-limited growth, with solid C favoured", "425 to 650 °C": "self-limited growth"}, "°C": [100, 150, 200, 250, 300, 350, 400], "Ru in a cycle": [0, 0, 0, 0, 0.05, 1.8, 3.1], "Ru from the precursor alone, with no sink for its carbon": [0, 0, 0, 0, 0, 0, 0], "Ru from the precursor alone, if its residues can form solids, and its carbon graphite, with no barrier": [0.025, 0, 0, 5.3, 5.7, 14, 120], "C left in broken ligands by its first dose": [8.1, 15, 16, 16, 16, 16, 16], "at_300_°C_where_the_cycles_give_no_growth": {"left_on_each_nm2": {"N*": 6.6, "CCHC*": 5.2}, "most_limiting_step": "CH3* + H* → CH4*, in the dose and purge of H2. Its barrier on the bare face is 1.16 eV. Made ten times faster both ways, it raises the growth a few cycles later from 0.05 to 1.5, the most of 30 tried that pile up no residue. Over the last 20 of 200 more cycles the mean growth is 1.5 with that haste, and 0.05 without."}}, "r²SCAN+rVV10": {"outcomes": {"50 to 325 °C": "no growth of Ru, with solid C favoured", "350 to 650 °C": "self-limited growth"}, "°C": [100, 150, 200, 250, 300, 350, 400], "Ru in a cycle": [0.0068, 0, 0, 0, 0, 3.2, 3.5], "Ru from the precursor alone, with no sink for its carbon": [0.024, 0, 0, 0, 0, 0, 0], "Ru from the precursor alone, if its residues can form solids, and its carbon graphite, with no barrier": [0.024, 0, 0, 5.3, 5.4, 7.7, 42], "C left in broken ligands by its first dose": [7.7, 11, 16, 16, 16, 16, 16], "at_325_°C_where_the_cycles_give_no_growth": {"left_on_each_nm2": {"CCHC*": 5.3, "N*": 5.2}}}, "optB88-vdW": {"outcomes": {"50 to 300 °C": "no growth of Ru, with solid C favoured", "325 to 400 °C": "self-limited growth, with solid C favoured", "425 to 600 °C": "self-limited growth", "625 to 650 °C": "self-limited growth; the precursor by itself deposits more if its residues can form RuC (which is unstable to its elements at 300 °C, and so stands for an impure film)"}, "°C": [100, 150, 200, 250, 300, 350, 400], "Ru in a cycle": [0.0058, 0, 0, 0, 0.015, 1.8, 3.3], "Ru from the precursor alone, with no sink for its carbon": [0, 0, 0, 0, 0, 0, 0], "Ru from the precursor alone, if its residues can form solids, and its carbon graphite, with no barrier": [0, 0.007, 0, 5.1, 5.5, 10, 80], "C left in broken ligands by its first dose": [8.6, 15, 15, 16, 16, 16, 16], "at_300_°C_where_the_cycles_give_no_growth": {"left_on_each_nm2": {"N*": 6.5, "CCHC*": 5.3}, "most_limiting_step": "CH3* + H* → CH4*, in the dose and purge of H2. Its barrier on the bare face is 1.06 eV. Made ten times faster both ways, it raises the growth a few cycles later from 0.015 to 0.24, the most of 30 tried that pile up no residue. Over the last 20 of 200 more cycles the mean growth is 2 with that haste, and 0.015 without."}}, "RPBE": {"outcomes": {"50 to 200 °C": "no growth of Ru, with solid C favoured", "225 to 600 °C": "self-limited growth, with solid C favoured", "625 to 650 °C": "self-limited growth"}, "°C": [100, 150, 200, 250, 300, 350, 400], "Ru in a cycle": [0, 0, 0, 0.73, 2.3, 2.9, 3.2], "Ru from the precursor alone, with no sink for its carbon": [0, 0, 0.007, 0, 0, 0, 0], "Ru from the precursor alone, if its residues can form solids, and its carbon graphite, with no barrier": [0, 0, 1.3, 5.3, 68, 990, 8400], "C left in broken ligands by its first dose": [12, 12, 12, 13, 16, 16, 15], "at_200_°C_where_the_cycles_give_no_growth": {"left_on_each_nm2": {"CCHC*": 5.3, "N*": 0.27}, "most_limiting_step": "CH2* + H* → CH3*, in the dose and purge of H2. Its barrier on the bare face is 0.60 eV. Made ten times faster both ways, it raises the growth a few cycles later from 7.4e-05 to 0.00017, the most of 20 tried that pile up no residue. Over the last 20 of 200 more cycles the mean growth is 0.00019 with that haste, and 7.4e-05 without."}}, "rev-vdW-DF2, if every adsorbate crowds every other": {"50 to 300 °C": "no growth of Ru, with solid C favoured", "325 to 625 °C": "self-limited growth, with solid C favoured", "650 °C": "self-limited growth, with solid C favoured; the precursor by itself deposits more if its residues can form RuC (which is unstable to its elements at 300 °C, and so stands for an impure film)"}}, "one_simulated_cycle": {"about": "Cycle 3 of rev-vdW-DF2's simulation at 375 °C, on each nm². Only the largest amounts are given.", "doses": [{"dose": "Ru(CH2CHCHCH2)(CO)3", "gases_given_off_less_taken_up": {"CO(g)": 6.1, "H2(g)": 4.1, "Ru(CH2CHCHCH2)(CO)3(g)": -2.0, "HCN(g)": 0.37, "CH2CHCHCH2(g)": 0.007}, "left_after_its_purge": {"CCHC*": 5.3, "N*": 4.7}}, {"dose": "NH3", "gases_given_off_less_taken_up": {"H2(g)": 4.8, "NH3(g)": -3.2, "N2(g)": 0.33, "HCN(g)": 0.074}, "left_after_its_purge": {"N*": 7.1, "CCHC*": 5.2, "C2*": 0.055}}, {"dose": "H2", "gases_given_off_less_taken_up": {"H2(g)": -9.7, "CH4(g)": 2.3, "C2H4(g)": 2.2, "NH3(g)": 1.4, "HCN(g)": 0.72, "C2H2(g)": 0.066}, "left_after_its_purge": {"N*": 4.7, "C*": 2.3, "CCHC*": 1.7, "CN*": 0.37, "C2*": 0.21}}]}, "simulated_window_up_to_400_°C": {"rev-vdW-DF2": "none", "r²SCAN+rVV10": "350 to 400 °C", "optB88-vdW": "none", "RPBE": "none", "agreement": "The functionals disagree on whether there is one.", "rev-vdW-DF2, if every adsorbate crowds every other": "none", "what the precursor's own deposition leaves of each window if its carbon can also become graphite with no barrier": {"r²SCAN+rVV10": "none"}, "self-limited growth, without the window's other conditions": {"rev-vdW-DF2": "325 to 400 °C", "r²SCAN+rVV10": "350 to 400 °C", "optB88-vdW": "325 to 400 °C", "RPBE": "225 to 400 °C"}}}